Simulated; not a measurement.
{"formula": "BaPb2O2Te", "space_group": "P2_1/m", "property": "effective masses", "method": {"name": "r²SCAN+rVV10 without spin–orbit coupling or phonons, as the bare bands' conductivity masses, averaged over each edge's carriers at 300 K", "program": "The DFT code and BoltzTraP2 26.3.1", "known_error": "Without spin–orbit coupling, masses in compounds of Tl, Pb, Bi, Po or At can be far off, and in our tests on two lead chalcogenides were about four times the measured ones or more."}, "notes": ["A carrier's mass is the harmonic mean over directions.", "The distance to the next band is the least at one k-point, among the states within 0.1 eV of the edge.", "Spin–orbit coupling on its heavy atoms can change the masses markedly.", "Coordinates of k are in the reciprocal axes of the conventional cell.", "The remaining notes are on the crystal's structure and ground state.", "Without spin–orbit coupling, the gap in r²SCAN+rVV10 of a compound of Pb, Bi or Po can be far wider than the real one, as it is in PbTe and Bi₂Te₃.", "With spin–orbit coupling a gap in r²SCAN+rVV10 is usually too narrow, so it needn't be nearer the real one than the gap without."], "caution": "Some of these results are doubtful; see the notes after them.", "values": {"electron_mass_mₑ": 0.5, "electron_masses_by_direction_mₑ": {"at 7° from c": 0.23, "at 7° from the normal to the bc plane": 1.0, "along b": 1.6}, "electron_density_of_states_mass_mₑ": 1.8, "effective_density_of_conduction_states_at_300_K_per_cm3": 6e+19, "conduction_bottom_at": "near k = (0.28, 0.2, −0.52)", "distance_to_the_next_conduction_band_eV": 0.28, "hole_mass_mₑ": 0.89, "hole_masses_by_direction_mₑ": {"along b": 0.42, "at 3° from a": 1.3, "at 3° from the normal to the ab plane": 5.7}, "hole_density_of_states_mass_mₑ": 3.9, "effective_density_of_valence_states_at_300_K_per_cm3": 1.9e+20, "valence_top_at": "near k = (0.05, 0.44, −0.35)", "distance_to_the_next_valence_band_eV": 0.0}, "structure": {"cell": {"a": 7.208, "b": 6.157, "c": 7.301, "beta": 103.8}, "sites": [["Ba", "2e", 0.1696, 0.25, 0.435], ["Pb", "2e", 0.0929, 0.25, 0.9129], ["Pb", "2e", 0.6395, 0.25, 0.1919], ["O", "4f", 0.1306, 0.5039, 0.7144], ["Te", "2e", 0.6552, 0.25, 0.7606]], "relaxed_in": "r²SCAN+rVV10", "starting_structure": "a calculated one from the Alexandria database"}, "ground_state": {"method": "r²SCAN+rVV10", "program": "dft", "energy_above_hull_meV_per_atom": 0, "magnetic_order": "none"}, "notes_on_the_results": {"notes": ["A check of the slopes at some points suggests that the interpolation makes the holes about 8% too light."]}, "run_times": {"this_property": ["r²SCAN+rVV10 single point with band energies, 6 runs (12 atoms, 36 k-points): from 6 s (bands at 55 k-points) to 12 s (bands at 320 k-points) on 16 vCPUs (AMD EPYC), summing to 56 s.", "r²SCAN+rVV10 single point with band energies (12 atoms, 36 k-points, bands at 2 k-points): 15 s on 4 vCPUs (Intel Xeon).", "BoltzTraP2, band interpolation and Boltzmann transport (12 atoms, 5 bands, 791 irreducible k-points): 45 s on 4 vCPUs (AMD EPYC).", "Together these used 19 vCPU-minutes."]}}